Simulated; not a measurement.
{"material": "Fd-3m LaRu₂(110) on Fm-3m TiN(100)", "family": "joints between two conductors", "design": {"substrate": "TiN", "film": "LaRu2", "fit": 1}, "method": "One abrupt interface between two stoichiometric slabs in vacuum, at 0 K, with the film strained to the substrate. Indices are on the axes of each space group's standard setting. Each crystal was relaxed beforehand in r²SCAN+rVV10 in VASP. The learned potential PET-MAD ranked its faces and endings, and with D3 chose the arrangement, and but for magnetic metals and some other magnets set the film's thinning and inner displacements and each slab's far face, which DFT holds as they are. r²SCAN+rVV10 in our DFT code (PAW, 480 eV, dipole correction) relaxed up to 6 Å on each side of the interface, and the same atoms of each slab alone, for up to three pairs of endings. The values are those of the pair with the highest work of separation less the cost of its two cuts, which is the potential's less what the bare slabs gain in DFT.", "check_against_measurements": {"summary": "The works were compared with published values for 30 pairs. The 6 pairs of solid elements, whose values rest on estimated surface energies, were 0.27 J/m² off (root mean square), but the 24 of a metal on a carbide, nitride or boride, mostly measured as liquid drops and then raised by 28% (the median by which the solid metals' calculated surface energies exceed their liquids' measured surface tensions), were 1.3 J/m² too high on average, and their differences hardly beat predicting none (1.15 against 1.26 J/m²). The work functions of 41 faces, nearly all of elements, were 0.31 eV off, and 0.11 eV too low on average. Works between other compounds, and the distance, are unchecked. About a fifth of the library was added after this comparison: most of its magnets, ordered alloys and semimetals, every crystal of over 24 atoms, and those with Pr, Nd or a noble gas.", "properties": {"work of separation": {"bar": "missed, with an error in a change of 1.18 J/m², against a bar of 0.45 and 1.44 for predicting no change", "least_change_taken_as_resolved": "1.45 J/m²"}, "contact potential": {"bar": "missed, with an error in a change of 0.41 eV, against a bar of 0.30 and 0.82 for predicting no change", "least_change_taken_as_resolved": "0.45 eV"}}}, "warnings": ["Nothing tests how far the two crystals would react in time, or whether this interface could be grown. Other faces, endings or oxygen contents can give very different values."], "caution": "Some of these results are doubtful; see the notes after them.", "substrate": {"formula": "TiN", "space_group": "Fm-3m", "lattice_lengths_A": [4.233, 4.233, 4.233], "face": "(100)", "cells_in_the_ending": 1, "outer_planes_before_relaxing": "TiN, TiN at 2.1 Å", "on_the_relaxed_bare_face": "each element's outermost atom lies at a depth of 0.0 Å for N and 0.2 Å for Ti", "bare_work_function_eV": 2.84}, "film": {"formula": "LaRu2", "space_group": "Fd-3m", "lattice_lengths_A": [7.657, 7.657, 7.657], "face": "(110)", "cells_in_the_ending": 1, "outer_planes_before_relaxing": "Ru₂, La₂Ru₂ at 1.4 Å, Ru₂ at 2.7 Å", "on_the_relaxed_bare_face": "each element's outermost atom lies at a depth of 0.0 Å for Ru and 1.2 Å for La", "note": "The lattice lengths are the unstrained crystal's, and the bare levels the strained film's.", "bare_work_function_eV": 3.73}, "fit": "2 cells of LaRu₂(110) on 9 of TiN(100), with [1-12] along [011], in 80.6 Å² and 168 atoms; the film is strained by +1.6% and −4.3% in the plane and +2.5% along its normal", "values": {"work_of_separation_J_per_m2": 2.82, "shortest_distance_across_A": 1.99, "contact_potential_eV": 0.88}, "standard_errors": {}, "definitions": {"work_of_separation_J_per_m2": "The energy to part the interface into two relaxed slabs, with the film still strained.", "shortest_distance_across_A": "The shortest distance between an atom of the substrate and one of the film.", "contact_potential_eV": "The film's work function less the substrate's, on the bare faces that join."}, "search": ["the learned potential PET-MAD, with D3's dispersion, relaxed 30 placings of 3 pairs of endings, and has a work of separation of 2.75 J/m² for this one", "TiN ends, before relaxing and in one cell of its face, in TiN, TiN at 2.1 Å", "LaRu₂ ends, before relaxing and in one cell of its face, in Ru₂, La₂Ru₂ at 1.4 Å, Ru₂ at 2.7 Å"], "other_endings": ["in the same DFT with LaRu₂ ending in Ru, La₂Ru₂ at 1.4 Å, Ru₂ at 2.7 Å (the cut goes through a plane of Ru₂, and leaves it partly filled, with Ru), which ranks 0.39 J/m² behind: contact potential +0.48 eV and work of separation 2.35 J/m², with a bare work function of 3.33 eV for LaRu₂ and Ru–N nearest across (its joined cell's furthest atom, of Ru, moved 1.49 Å; less sure, for a rearranged joined cell)", "in the same DFT with LaRu₂ ending in La₂Ru₂, Ru₂ at 1.4 Å, La₂Ru₂ at 2.7 Å, which ranks 0.99 J/m² behind: contact potential −0.03 eV and work of separation 1.84 J/m², with a bare work function of 2.81 eV for LaRu₂ and Ru–N nearest across (its joined cell's furthest atom, of La, moved 0.36 Å)"], "bonding": "shortest distance across 1.99 Å (Ru–N, the film's atom first); contacts within 1.17 times their covalent radii and 0.7 Å of both atoms' shortest: Ru–N 6.2 per nm² at 1.99–2.08 Å, Ru–Ti 2.5 per nm² at 2.70 Å, La–N 5.0 per nm² at 2.72–2.92 Å, La–Ti 7.4 per nm² at 3.27–3.42 Å", "structure": {"cell_A": [[-8.979, 0.0, 0.0], [-2.993, -8.979, 0.0], [0.0, 0.0, 38.4]], "symbols": "Ti N Ti N Ti N Ti N Ti N Ti N Ti N Ti N Ti N Ti N Ti N Ti N Ti N Ti N Ti N Ti N Ti N Ti N Ti N Ti N Ti N Ti N Ti N Ti N Ti N Ti N Ti N Ti N Ti N Ti N Ti N Ti N Ti N Ti N Ti N Ti N Ti N Ti N Ti N Ti N Ti N Ti N Ti N Ti N Ti N Ti N Ti N Ti N Ti N Ti N Ti N Ti N Ti N Ti N La La Ru Ru Ru Ru La La Ru Ru Ru Ru La La Ru Ru Ru Ru La La Ru Ru Ru Ru La La Ru Ru Ru Ru La La Ru Ru Ru Ru La La Ru Ru Ru Ru La La Ru Ru Ru Ru La La Ru Ru Ru Ru La La Ru Ru Ru Ru", "substrate_atoms": 108, "positions_from_the_learned_potential_A": [[-7.48, -4.49, 6.84], [-8.98, -5.99, 6.66], [-8.98, -5.99, 8.84], [-7.48, -4.49, 8.82], [-7.48, -4.49, 10.92], [-8.98, -5.99, 10.95], [-8.98, -5.97, 13.05], [-7.48, -4.49, 13.06], [-7.47, -4.48, 15.2], [-8.97, -5.98, 15.17], [-9.01, -5.92, 17.27], [-7.5, -4.45, 17.39], [-7.48, -1.5, 6.84], [-8.98, -2.99, 6.66], [-8.98, -3.0, 8.84], [-7.48, -1.5, 8.82], [-7.48, -1.5, 10.92], [-8.98, -2.99, 10.95], [-8.97, -2.99, 13.06], [-7.48, -1.5, 13.04], [-7.47, -1.5, 15.16], [-8.97, -2.99, 15.17], [-8.98, -2.99, 17.24], [-7.46, -1.47, 17.3], [-4.49, -4.49, 6.84], [-5.98, -5.99, 6.66], [-5.99, -5.99, 8.84], [-4.49, -4.49, 8.82], [-4.49, -4.49, 10.92], [-5.99, -5.99, 10.95], [-5.98, -5.98, 13.08], [-4.49, -4.49, 13.05], [-4.51, -4.5, 15.2], [-5.99, -5.99, 15.21], [-6.01, -6.01, 17.3], [-4.47, -4.53, 17.39], [-4.49, -1.5, 6.84], [-5.98, -2.99, 6.66], [-5.99, -3.0, 8.84], [-4.49, -1.5, 8.82], [-4.49, -1.5, 10.92], [-5.99, -2.99, 10.95], [-5.99, -3.0, 13.08], [-4.49, -1.5, 13.04], [-4.5, -1.51, 15.15], [-5.98, -3.0, 15.21], [-5.96, -2.97, 17.3], [-4.48, -1.49, 17.15], [-7.48, -7.48, 6.84], [-5.98, -0.0, 6.66], [-5.99, -0.0, 8.84], [-7.48, -7.48, 8.82], [-7.48, -7.48, 10.92], [-5.99, -0.0, 10.95], [-5.99, -0.01, 13.04], [-7.48, -7.48, 13.04], [-7.48, -7.47, 15.15], [-8.98, -8.97, 15.15], [-9.0, -8.97, 17.24], [-7.49, -7.48, 17.15], [-10.48, -4.49, 6.84], [-2.99, -5.99, 6.66], [-3.0, -5.99, 8.84], [-10.48, -4.49, 8.82], [-1.5, -4.49, 10.92], [-2.99, -5.99, 10.95], [-3.0, -5.98, 13.06], [-1.5, -4.49, 13.02], [-1.5, -4.49, 15.1], [-3.0, -5.99, 15.17], [-2.99, -5.98, 17.24], [-10.47, -4.49, 17.16], [-1.5, -1.5, 6.84], [-2.99, -2.99, 6.66], [-3.0, -3.0, 8.84], [-1.5, -1.5, 8.82], [-1.5, -1.5, 10.92], [-2.99, -2.99, 10.95], [-3.0, -3.01, 13.05], [-1.5, -1.5, 13.04], [-1.49, -1.5, 15.14], [-3.0, -3.0, 15.17], [-2.97, -3.06, 17.27], [-1.49, -1.49, 17.16], [-4.49, -7.48, 6.84], [-2.99, -0.0, 6.66], [-3.0, -0.0, 8.84], [-4.49, -7.48, 8.82], [-4.49, -7.48, 10.92], [-2.99, -0.0, 10.95], [-5.98, -8.97, 13.04], [-4.49, -7.48, 13.04], [-4.5, -7.48, 15.16], [-2.99, -0.01, 15.15], [-2.98, -0.01, 17.24], [-4.51, -7.51, 17.3], [-10.48, -7.48, 6.84], [-8.98, -0.0, 6.66], [-0.0, -0.0, 8.84], [-10.48, -7.48, 8.82], [-10.48, -7.48, 10.92], [-0.0, -0.0, 10.95], [-2.99, -8.98, 13.05], [-10.47, -7.48, 13.04], [-10.48, -7.47, 15.13], [-8.98, -0.0, 15.16], [-11.97, -8.98, 17.25], [-10.48, -7.48, 17.16], [-7.76, -4.06, 31.7], [-4.09, -4.93, 31.74], [-10.44, -4.53, 31.37], [-2.95, -2.26, 31.29], [-6.72, -6.74, 30.17], [-5.19, -2.31, 30.17], [-3.0, -3.98, 28.72], [-2.92, -0.55, 28.72], [-5.94, -4.52, 29.0], [-4.45, -6.74, 28.9], [-5.25, -2.29, 27.42], [-6.71, -6.73, 27.43], [-7.5, -3.92, 26.07], [-4.47, -5.06, 26.07], [-10.47, -4.51, 26.05], [-2.98, -2.24, 26.07], [-6.72, -6.73, 24.65], [-5.27, -2.27, 24.65], [-3.01, -3.98, 23.33], [-2.86, -0.5, 23.42], [-5.99, -4.52, 23.15], [-4.44, -6.68, 23.2], [-5.35, -2.32, 21.9], [-6.64, -6.69, 21.87], [-7.69, -4.23, 20.12], [-4.3, -4.76, 20.12], [-10.48, -4.5, 20.38], [-2.99, -2.36, 21.03], [-7.61, -7.55, 19.14], [-4.34, -1.42, 19.14], [-4.76, -8.55, 31.7], [-7.08, -0.44, 31.74], [-4.45, -0.04, 31.37], [-8.94, -6.75, 31.29], [-9.71, -2.25, 30.17], [-11.18, -6.8, 30.17], [-8.98, -8.47, 28.72], [-8.91, -5.04, 28.72], [-8.93, -0.03, 29.0], [-7.45, -2.25, 28.9], [-2.26, -6.78, 27.42], [-9.7, -2.24, 27.43], [-4.51, -8.41, 26.07], [-7.47, -0.57, 26.07], [-4.48, -0.02, 26.05], [-8.97, -6.73, 26.07], [-9.72, -2.24, 24.65], [-2.27, -6.76, 24.65], [-9.13, -8.48, 23.43], [-8.96, -5.0, 23.32], [-0.01, -0.02, 23.05], [-7.53, -2.31, 23.2], [-2.36, -6.86, 21.78], [-9.63, -2.13, 21.77], [-4.6, -8.15, 20.11], [-7.4, -0.83, 20.11], [-4.53, -0.02, 21.21], [-9.0, -6.65, 21.03], [-1.42, -1.87, 19.15], [-10.56, -7.12, 19.15]], "relaxed_positions_A": [[-7.48, -4.49, 6.84], [-8.98, -5.99, 6.66], [-8.98, -5.99, 8.84], [-7.48, -4.49, 8.82], [-7.48, -4.49, 10.92], [-8.98, -5.99, 10.95], [-8.98, -5.96, 13.05], [-7.49, -4.49, 13.03], [-7.49, -4.49, 15.15], [-8.98, -5.97, 15.2], [-8.95, -5.95, 17.3], [-7.48, -4.45, 17.37], [-7.48, -1.5, 6.84], [-8.98, -2.99, 6.66], [-8.98, -3.0, 8.84], [-7.48, -1.5, 8.82], [-7.48, -1.5, 10.92], [-8.98, -2.99, 10.95], [-8.97, -2.98, 13.06], [-7.48, -1.5, 13.02], [-7.48, -1.49, 15.13], [-8.98, -2.99, 15.2], [-8.96, -2.94, 17.26], [-7.47, -1.47, 17.31], [-4.49, -4.49, 6.84], [-5.98, -5.99, 6.66], [-5.99, -5.99, 8.84], [-4.49, -4.49, 8.82], [-4.49, -4.49, 10.92], [-5.99, -5.99, 10.95], [-5.98, -5.98, 13.07], [-4.49, -4.49, 13.03], [-4.48, -4.49, 15.15], [-5.99, -5.98, 15.2], [-5.99, -6.0, 17.23], [-4.49, -4.53, 17.37], [-4.49, -1.5, 6.84], [-5.98, -2.99, 6.66], [-5.99, -3.0, 8.84], [-4.49, -1.5, 8.82], [-4.49, -1.5, 10.92], [-5.99, -2.99, 10.95], [-5.99, -3.01, 13.07], [-4.49, -1.5, 13.04], [-4.47, -1.49, 15.15], [-5.99, -3.0, 15.2], [-5.98, -2.98, 17.23], [-4.49, -1.5, 17.16], [-7.48, -7.48, 6.84], [-5.98, -0.0, 6.66], [-5.99, -0.0, 8.84], [-7.48, -7.48, 8.82], [-7.48, -7.48, 10.92], [-5.99, -0.0, 10.95], [-6.0, -0.01, 13.03], [-7.49, -7.48, 13.04], [-7.5, -7.49, 15.15], [-8.98, -8.98, 15.16], [-9.01, -8.98, 17.26], [-7.48, -7.48, 17.16], [-10.48, -4.49, 6.84], [-2.99, -5.99, 6.66], [-3.0, -5.99, 8.84], [-10.48, -4.49, 8.82], [-1.5, -4.49, 10.92], [-2.99, -5.99, 10.95], [-3.01, -6.0, 13.06], [-1.5, -4.49, 13.05], [-1.5, -4.49, 15.16], [-3.0, -5.99, 15.2], [-3.01, -6.04, 17.26], [-10.48, -4.49, 17.34], [-1.5, -1.5, 6.84], [-2.99, -2.99, 6.66], [-3.0, -3.0, 8.84], [-1.5, -1.5, 8.82], [-1.5, -1.5, 10.92], [-2.99, -2.99, 10.95], [-3.0, -3.02, 13.05], [-1.5, -1.5, 13.04], [-1.52, -1.53, 15.14], [-3.0, -3.01, 15.2], [-3.03, -3.03, 17.3], [-1.5, -1.49, 17.15], [-4.49, -7.48, 6.84], [-2.99, -0.0, 6.66], [-3.0, -0.0, 8.84], [-4.49, -7.48, 8.82], [-4.49, -7.48, 10.92], [-2.99, -0.0, 10.95], [-5.97, -8.97, 13.03], [-4.5, -7.48, 13.02], [-4.49, -7.49, 15.13], [-2.99, 0.0, 15.16], [-2.97, 0.0, 17.26], [-4.51, -7.51, 17.31], [-10.48, -7.48, 6.84], [-8.98, -0.0, 6.66], [-0.0, -0.0, 8.84], [-10.48, -7.48, 8.82], [-10.48, -7.48, 10.92], [-0.0, -0.0, 10.95], [-2.99, -8.98, 13.05], [-10.47, -7.48, 13.04], [-10.46, -7.45, 15.14], [-8.98, -0.0, 15.17], [-11.97, -8.98, 17.23], [-10.47, -7.49, 17.15], [-7.75, -4.06, 31.69], [-4.07, -4.93, 31.72], [-10.43, -4.53, 31.35], [-2.94, -2.26, 31.27], [-6.71, -6.74, 30.15], [-5.18, -2.31, 30.15], [-2.98, -3.98, 28.7], [-2.91, -0.55, 28.7], [-5.93, -4.52, 28.98], [-4.44, -6.74, 28.89], [-5.24, -2.29, 27.4], [-6.7, -6.73, 27.41], [-7.49, -3.92, 26.05], [-4.46, -5.06, 26.05], [-10.45, -4.51, 26.03], [-2.97, -2.24, 26.05], [-6.71, -6.73, 24.63], [-5.25, -2.27, 24.63], [-3.01, -3.98, 23.32], [-2.87, -0.53, 23.4], [-5.99, -4.52, 23.06], [-4.46, -6.69, 23.19], [-5.36, -2.34, 21.79], [-6.63, -6.64, 21.79], [-7.7, -4.2, 20.08], [-4.29, -4.78, 20.08], [-10.48, -4.49, 19.42], [-2.94, -2.46, 21.02], [-7.57, -7.52, 19.15], [-4.41, -1.46, 19.15], [-4.75, -8.55, 31.69], [-7.07, -0.44, 31.72], [-4.44, -0.04, 31.35], [-8.93, -6.75, 31.27], [-9.7, -2.25, 30.15], [-11.16, -6.8, 30.15], [-8.97, -8.47, 28.7], [-8.9, -5.04, 28.7], [-8.92, -0.03, 28.98], [-7.43, -2.25, 28.89], [-2.25, -6.78, 27.4], [-9.69, -2.24, 27.41], [-4.49, -8.41, 26.05], [-7.46, -0.57, 26.05], [-4.47, -0.02, 26.03], [-8.96, -6.73, 26.05], [-9.71, -2.24, 24.63], [-2.26, -6.76, 24.63], [-9.11, -8.45, 23.41], [-8.97, -4.99, 23.31], [-0.01, -0.02, 22.96], [-7.48, -2.3, 23.18], [-2.42, -6.83, 21.74], [-9.56, -2.14, 21.74], [-4.61, -8.21, 20.14], [-7.37, -0.77, 20.14], [-4.5, -0.0, 21.22], [-9.04, -6.54, 21.02], [-1.48, -1.71, 19.14], [-10.49, -7.27, 19.13]], "largest_force_eV_per_A": 0.018}, "notes_on_the_results": {"warnings": ["Alone, the slab of LaRu₂ has rearranged, moving an atom of Ru by 2.4 Å. Its bare levels are that slab's, and the work is measured against it."]}, "run_times": ["structure search with the learned potential PET-MAD and D3 (168 atoms): 312 s on 16 vCPUs (AMD EPYC).", "r²SCAN+rVV10 relaxation of a slab in our DFT code, 7 runs (60 to 168 atoms): 71 to 1,025 s each on 16 vCPUs (AMD EPYC, Intel Xeon).", "r²SCAN+rVV10 single point of a slab in our DFT code, 6 runs (60 to 168 atoms): 73 to 519 s each on 16 vCPUs (AMD EPYC).", "r²SCAN+rVV10 single point of a slab in our DFT code (168 atoms): 194 s on 60 vCPUs (AMD EPYC)."]}